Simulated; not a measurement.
{"formula": "CdZn4S5", "space_group": "P3m1", "property": "point defect", "of": {"defect": "S on Zn's site", "site": ["Zn", "1a", 0, 0, 0.6029]}, "method": {"name": "r²SCAN supercell at one k-point, searched from several starting structures in PBEsol, corrected for its size, and set against HSE06's band edges", "program": "VASP 6.6.1, with our DFT code for the band edges and the permittivity, and pydefect 0.10.1 for the correction"}, "notes": ["Only the nearest neighbours are listed, so longer bonds may be left out.", "The remaining notes are on the crystal's structure and ground state.", "The gap in r²SCAN is typically 20 to 30% too narrow, by our tests."], "caution": "Some of these results are doubtful; see the notes after them.", "structure": {"cell": {"a": 3.864, "c": 31.972}, "sites": [["Cd", "1a", 0, 0, 0], ["Cd", "1a", 0, 0, 0.2094], ["Zn", "1a", 0, 0, 0.4092], ["Zn", "1a", 0, 0, 0.6029], ["Zn", "1a", 0, 0, 0.7966], ["Zn", "1b", "1/3", "2/3", 0.1027], ["Zn", "1b", "1/3", "2/3", 0.3123], ["Zn", "1b", "1/3", "2/3", 0.506], ["Zn", "1b", "1/3", "2/3", 0.6998], ["Zn", "1b", "1/3", "2/3", 0.8932], ["S", "1a", 0, 0, 0.0791], ["S", "1a", 0, 0, 0.2885], ["S", "1a", 0, 0, 0.4822], ["S", "1a", 0, 0, 0.676], ["S", "1a", 0, 0, 0.8697], ["S", "1b", "1/3", "2/3", 0.1754], ["S", "1b", "1/3", "2/3", 0.3854], ["S", "1b", "1/3", "2/3", 0.5791], ["S", "1b", "1/3", "2/3", 0.7728], ["S", "1b", "1/3", "2/3", 0.9659]], "relaxed_in": "r²SCAN", "starting_structure": "a calculated one from the Materials Project"}, "values": {"stable_charges": null, "transition_levels": null, "formation_energy_with_fermi_level_at_valence_band_top_eV": null, "formation_energy_with_fermi_level_in_mid_gap_eV": null}, "ground_state": {"method": "r²SCAN", "program": "our DFT code", "energy_above_hull_meV_per_atom": 23, "magnetic_order": "none"}, "notes_on_the_results": {"notes": ["Charges from +4 to −2 were calculated, in a supercell of 180 atoms whose images lie 11.6 Å apart. There, at one mean-value k-point, away from Γ, VASP relaxed 30 defect structures with PBEsol, and then, with r²SCAN, the best at each charge that the defect held. A relaxation stops, often at its first step in the second functional, once it is predicted to gain under 4 meV more in the first or 8 meV in the second, and that gain is counted. One that runs out of steps may have up to 50 meV left. The size correction (after Kumagai and Oba) uses a static permittivity of 8.5 to 8.8 by axis. Of three sites it is on the one that is lowest at a charge of +4, by 0.06 and 0.43 eV in PBEsol. Its other charges were started only there, and on another site its levels may differ. Of the eight sites that Zn has, only three were calculated.", "The band edges are HSE06's, by our DFT code, 2.6 eV apart. Aligned by the mean electrostatic potential, HSE06's valence-band top lies 0.41 eV below r²SCAN's, and its conduction-band bottom 0.21 eV above r²SCAN's, whose gap is 1.95 eV with the supercell's settings. Unless it is said below, a deep level stays put while those edges move, so its depth changes by that edge's shift.", "The defect's levels aren't settled, since at a charge of +2 a run didn't finish or didn't settle.", "The study goes on without counting those runs of the defect, so none of the numbers below is settled. That leaves no calculated state at a charge of +2, though one there may be stable. It may lie far lower, so any formation energy below may be far too high, and any charge beyond those that were calculated is a guess. As the Fermi level rises through the gap, the defect's charge goes from +1 to 0, then −1, then −2. (+1/0) lies 0.34 eV above the valence-band top and 2.23 eV below the conduction-band bottom. (0/−1) lies 1.60 eV above the valence-band top and 0.96 eV below the conduction-band bottom. (−1/−2) lies 1.71 eV above the valence-band top and 0.86 eV below the conduction-band bottom.", "At a charge of +1, with one unpaired electron and 51% of the atoms' spin on two S, it has 3 S at 2.16 to 2.45 Å, where Zn had 4 S at 2.35 Å (of which 1 S is now 3.10 Å away), and lies 0.7 Å off the site. At a charge of 0, it has 3 S at 2.17 to 2.46 Å, where Zn had 4 S at 2.35 Å (of which 1 S is now 3.25 Å away), and lies 0.8 Å off the site. At a charge of −1, with one unpaired electron and 60% of the atoms' spin on one S, it has 2 S at 2.19 to 2.48 Å, where Zn had 4 S at 2.35 Å (of which 2 S are now 2.88 to 3.29 Å away), and lies 1.1 Å off the site. At a charge of −2, it has 1 S at 2.21 Å and 2 Zn at 2.36 to 2.41 Å, where Zn had 4 S at 2.35 Å (of which 3 S are now 2.73 to 3.53 Å away), and lies 1.7 Å off the site, and one S atom has moved 1.2 Å away from the defect's site.", "Formation energy, not settled: 2.11 eV with the Fermi level in mid-gap (1.77 eV at the valence-band top and 0.29 eV at the conduction-band bottom), under the conditions of growth that favour the defect most, with chemical potentials, counted from the elements at 0 K, of 0.00 eV for S and −1.96 eV for Zn, in equilibrium with elemental S and solid ZnS from the Materials Project. Under the conditions that favour it least, it costs 3.24 eV more. These energies put the crystal 23 meV per atom above its competing phases of other formulas, which is within the functional's error, so it is taken as level with them, which narrows the chemical potentials' range or fixes them.", "At a charge of −1 the defect can capture a hole from the valence-band top, which frees 1.60 eV. Its luminescence isn't settled, since its levels aren't, so these numbers are only for information. The atoms then move, by 5.1 amu^½ Å in mass-weighted distance, and give 1.03 eV to phonons, so the emission peaks at 0.57 eV. Of that relaxation, 0.03 eV is the correction for the cell's size, mostly for the ions' polarisation beyond it. The motion and its forces are only those within the cell. By the forces that set off that motion, the phonons' mean energy is 21 meV, and so the Huang–Rhys factor is 50. That makes the band 0.34 eV wide at half its height in the cold, and 0.56 eV at 300 K. The two states' parabolas cross 0.08 eV up, which is the classical barrier to capture without light. Any error in HSE06's gap passes into these energies.", "At a charge of +2 at least one starting structure didn't settle, or rearranged the whole cell, and is left out."], "on_the_method": {"known_error": "This sort of defect wasn't checked systematically, but donors' levels deeper than 0.1 eV were 0.4 eV from measured ones on average, and anion vacancies' 0.6 eV; formation energies were 0.5 eV off for Schottky and Frenkel pairs, nearly all in halides, and a like calculation of neutral oxygen vacancies was 0.8 eV off."}}, "run_times": {"this_property": ["Our DFT code, r²SCAN single point (20 atoms, 36 k-points): 11 s on 4 vCPUs (Intel Xeon 6975P-C).", "Our DFT code, HSE06 single point (20 atoms, 36 k-points): 73 s on 16 vCPUs (AMD EPYC).", "Our DFT code, r²SCAN single point with band energies (20 atoms, 64 k-points, bands at 4 k-points): 19 s on 4 vCPUs (AMD EPYC).", "Our DFT code, r²SCAN DFPT Γ-point phonons, permittivity and Born charges with their ground state (20 atoms, 49 k-points, further k-points of its own for the field's response): 2.2 min on 16 vCPUs (AMD EPYC).", "pydefect, finite-size charge corrections, 27 runs: 2 to 5 s each on 4 vCPUs, summing to 95 s.", "Its runs, timed or not, include those on the perfect crystal, and any on an element, but not those behind its hull of competing phases."]}}